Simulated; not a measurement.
{"formula": "CuRhO2", "space_group": "R-3m", "property": "point defect", "of": {"defect": "O vacancy"}, "method": {"name": "r²SCAN supercell at one k-point, searched from several starting structures in PBEsol, corrected for its size, and set against HSE06's band edges", "program": "VASP 6.6.1, with our DFT code for the band edges and the permittivity, and pydefect 0.10.1 for the correction", "known_error": "Seven anion vacancies' levels were 0.6 eV from measured ones on average; formation energies were 0.5 eV off for Schottky and Frenkel pairs, nearly all in halides, and a like calculation of neutral oxygen vacancies was 0.8 eV off."}, "notes": ["Charges from +2 to −2 were calculated, in a supercell of 72 atoms whose images lie 9.6 Å apart. There, at one mean-value k-point, away from Γ, VASP relaxed nine defect structures with PBEsol, and then, with r²SCAN, the best at each charge that the defect held. A relaxation stops, often at its first step in the second functional, once it is predicted to gain under 4 meV more in the first or 8 meV in the second, and that gain is counted. One that runs out of steps may have up to 50 meV left. The size correction (after Kumagai and Oba) uses a static permittivity of 9.2 to 12.3 by axis.", "O₂ is taken as no richer than at 1000 K and 1 bar, and all else is at 0 K.", "The remaining notes are on the crystal's structure and ground state.", "r²SCAN puts Cu's and Ag's filled d levels too high, so such a compound's gap is typically 0.8 to 1.5 eV too narrow, and can close."], "caution": "Some of these results are doubtful; see the notes after them.", "values": {"host_band_gap_eV": 2.25, "stable_charges": [0, -1], "further_charges_may_be_stable": true, "transition_levels": [{"charges": "0/-1", "above_valence_band_eV": 1.89, "below_conduction_band_eV": 0.36}], "formation_energy_with_fermi_level_at_valence_band_top_eV": {"+2": 2.28, "+1": 1.76, "0": 1.52, "-1": 3.41}, "formation_energy_with_fermi_level_in_mid_gap_eV": 1.52, "growth_for_these_energies": {"favours_the_defect": "most", "chemical_potentials_from_elements_at_0_K_eV": {"O": -1.6}, "in_equilibrium_with": ["elemental Cu", "elemental Rh"]}, "opposite_growth": {"chemical_potentials_from_elements_at_0_K_eV": {"O": -1.23}, "in_equilibrium_with": ["solid CuO from the Materials Project", "solid CuRh₂O₄ (structure by analogy)"], "adds_to_formation_energy_eV": 0.37}, "unpaired_electrons": {"0": 0, "-1": 1}, "capture_of_a_carrier": {"charge_before": -1, "captures": "hole", "zero_phonon_line_eV": 1.89, "relaxation_energy_eV": 0.14, "mean_phonon_energy_meV": 45, "huang_rhys_factor": 3.2, "classical_barrier_to_nonradiative_capture_eV": 5.45, "emission_peak_if_radiative_eV": 1.75, "emission_width_at_300_K_eV": 0.22}}, "structure": {"cell": {"a": 3.085, "c": 17.024}, "sites": [["Cu", "3a", 0, 0, 0], ["Rh", "3b", 0, 0, 0.5], ["O", "6c", 0, 0, 0.1072]], "relaxed_in": "r²SCAN", "starting_structure": "a measured one from the Crystallography Open Database"}, "ground_state": {"method": "r²SCAN", "program": "our DFT code", "energy_above_hull_meV_per_atom": 0, "magnetic_order": "none"}, "notes_on_the_results": {"notes": ["Aligned by the mean electrostatic potential, HSE06's valence-band top lies 0.80 eV below r²SCAN's, and its conduction-band bottom 0.47 eV above r²SCAN's, whose gap is 0.98 eV with the supercell's settings. Unless it is said below, a deep level stays put while those edges move, so its depth changes by that edge's shift.", "No positive state was found to be stable in the gap (though the crossing (+1/0) lies only 0.24 eV inside the valence band).", "At a charge of 0, its nearest Cu (at first 1.83 Å away) moves about 0.35 Å inwards, and its 3 nearest Rh (at first 2.05 Å away) move about 0.1 Å inwards. At a charge of −1, with one unpaired electron and 48% of the atoms' spin on one Rh, its nearest Cu (at first 1.83 Å away) moves about 0.4 Å inwards, and its 3 nearest Rh (at first 2.05 Å away) move about 0.15 Å inwards.", "At a charge of −1 the defect can capture a hole from the valence-band top, which frees 1.89 eV. The atoms then move, by 1.3 amu^½ Å in mass-weighted distance, and give 0.14 eV to phonons, so the emission peaks at 1.75 eV. Of that relaxation, 0.02 eV is the correction for the cell's size, mostly for the ions' polarisation beyond it. The motion and its forces are only those within the cell. By the forces that set off that motion, the phonons' mean energy is 45 meV, and so the Huang–Rhys factor is 3.2. That makes the band 0.19 eV wide at half its height in the cold, and 0.22 eV at 300 K. The two states' parabolas cross 5.4 eV up, which is the classical barrier to capture without light. Any error in HSE06's gap passes into these energies. Stiff modes rule the phonons' mean energy, so the Huang–Rhys factor is a lower bound. In our tests in GaN, this method's emission peaks were 0.15 to 0.9 eV too low.", "The charge +1 would be stable if its energy weren't taken to move with the valence-band top from r²SCAN to HSE06. In our runs HSE06 gave about two thirds of such defects a positive charge, so any level near that band may be wrong, and +1 may be stable.", "With the Fermi level at the valence-band top, the formation energy is 6.72 eV at a charge of −2. By these runs that charge is never stable, and in a larger cell the defect may not keep it.", "At a charge of +2 and +1, where it isn't stable, the last carriers may be the band's own, which only so small a cell holds near the defect. The level (0/−1) lies inside r²SCAN's own conduction band, and would leave the gap if it moved with that edge to HSE06's."]}, "run_times": {"this_property": ["Our DFT code, r²SCAN single point (4 atoms, 256 k-points): 4 s on 4 vCPUs (AMD EPYC).", "Our DFT code, HSE06 single point with band energies (4 atoms, 432 k-points, bands at 4 k-points): 44 s on 16 vCPUs (AMD EPYC).", "Our DFT code, r²SCAN single point with band energies (4 atoms, 400 k-points, bands at 4 k-points): 6 s on 4 vCPUs (AMD EPYC).", "Our DFT code, r²SCAN DFPT Γ-point phonons, permittivity and Born charges with their ground state (4 atoms, 500 k-points, further k-points of its own for the field's response): 29 s on 4 vCPUs (Intel Xeon Platinum 8488C).", "pydefect, finite-size charge corrections, 12 runs: 2 to 3 s each on 4 vCPUs, summing to 30 s.", "Its runs, timed or not, include those on the perfect crystal, and any on an element, but not those behind its hull of competing phases."]}}